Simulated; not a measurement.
{"formula": "Cs2TiI5Br", "space_group": "I4mm", "property": "relaxed structure and formation energy", "method": {"name": "r²SCAN+rVV10", "program": "our DFT code"}, "notes": ["A learned potential took the relaxation's first steps, and DFT finished it. No distortion of lower symmetry was looked for, except any that an order of spins or orbitals brings, so the crystal may be unstable against one.", "The values with spin–orbit coupling rest on a further run, with no atom moved. All the others leave it out. In our tests on six compounds, our DFT code and VASP differed by 0.01 eV per atom on average in the coupling's effect on the formation energy.", "The hull is built from a list of measured and predicted phases of these elements, in the same method. Most of those were relaxed by a learned potential and then loosely by DFT, which in a few left the potential's cell as it was.", "In our tests the cohesive energies of 22 transition metals missed by 0.4 eV per atom on average, and a compound carries its elements' errors in proportion.", "A label such as I1 counts that element's sites, in the structure's order.", "Our list of phases has no other structure of this formula, so none was compared.", "With spin–orbit coupling a gap in r²SCAN+rVV10 is usually too narrow, so it needn't be nearer the real one than the gap without."], "caution": "Some of these results are doubtful; see the notes after them.", "structure": {"cell": {"a": 8.033, "c": 11.206}, "sites": [["Cs", "4b", 0, 0.5, 0], ["Ti", "2a", 0, 0, 0.2446], ["I", "2a", 0, 0, 0.4915], ["I", "8c", 0.2434, 0.2434, 0.2499], ["Br", "2a", 0, 0, 0.0226]], "relaxed_in": "r²SCAN+rVV10", "before_relaxation": {"source": "a calculated one from the Alexandria database", "space_group": "I4mm", "cell": {"a": 8.302, "c": 11.648}, "sites": [["Cs", "4b", 0, 0.5, 0], ["Ti", "2a", 0, 0, 0.2454], ["I", "2a", 0, 0, 0.4847], ["I", "8c", 0.2372, 0.2372, 0.2496], ["Br", "2a", 0, 0, 0.031]]}}, "values": {"formation_energy_eV_per_atom": -1.398, "energy_above_hull_meV_per_atom": 4, "cohesive_energy_eV_per_atom": 3.09, "band_gap_eV": 0.98, "gap_is_direct": false, "least_direct_gap_eV": 1.02, "density_g_per_cm3": 4.72, "volume_Å3_per_atom": 40.18, "magnetic_order": "none", "formation_energy_with_spin_orbit_eV_per_atom": -1.387, "band_gap_with_spin_orbit_eV": 0.78, "least_direct_gap_with_spin_orbit_eV": 0.84, "dimensions_of_bonding": 3, "is_polar": true, "nearest_neighbours_Å": {"Ti–Br": 2.49, "Ti–I": 2.77, "Cs–I": 3.99}, "neighbours": {"Cs": "10 I (8 at 3.99 and 2 at 4.02 Å) and 2 Br at 4.02 Å [CsI₁₀Br₂ cuboctahedron]", "Ti": "1 Br at 2.49 Å and 5 I at 2.77 Å [TiBrI₅ octahedron]", "I1": "1 Ti at 2.77 Å and 4 Cs at 4.02 Å", "I2": "1 Ti at 2.77 Å and 4 Cs at 3.99 Å", "Br": "1 Ti at 2.49 Å and 4 Cs at 4.02 Å"}, "lowest_mixture_of_other_formulas": [{"formula": "Cs2TiI6", "space_group": "Fm-3m", "share_of_atoms": 0.833, "formation_energy_eV_per_atom": -1.33, "structure_is_from": "the Materials Project"}, {"formula": "Cs2TiBr6", "space_group": "Fm-3m", "share_of_atoms": 0.167, "formation_energy_eV_per_atom": -1.765, "structure_is_by_analogy": true}], "energy_above_that_mixture_meV_per_atom": 4}, "notes_on_the_results": {"notes": ["The formation energy is relative to bcc Cs, ω-Ti (lower in r²SCAN+rVV10 than its usual form), solid I₂ and solid Br₂.", "No moments survive from a start with parallel spins.", "The band gap is indirect, from Γ to the zone-boundary point k = (0, 0, 1). The least direct gap lies at the zone-boundary point k = (0, 0, 1). Here k is in the reciprocal axes of the conventional cell.", "At its size, the gap in r²SCAN+rVV10 is typically 20 to 40% too narrow, by our tests, and can be under half the real one."], "on_the_method": {"known_error": "On compounds with a large volume per atom in our tests, it missed measured formation enthalpies by 0.06 eV per atom and volumes by 1.7% on average. Its competing phases and elements may have used any of our builds. Put on one zero, their energies agreed within 0.13 meV per atom in nine of ten, but about one magnetic run in fifty ended in another state."}}, "run_times": {"relaxation_and_ground_state": ["The learned potential PET-MAD, first guess at the structure, which DFT may not use (9 atoms): 14 s on 4 vCPUs (AMD EPYC).", "Our DFT code, r²SCAN+rVV10 single point, 3 runs (9 atoms): from 11 s (45 k-points) to 19 s (128 k-points) on 4 vCPUs, summing to 49 s.", "Our DFT code, r²SCAN+rVV10 relaxation (9 atoms, 3×3×3 k-mesh, 7 steps): 18 s on 4 vCPUs (AMD EPYC).", "Our DFT code, r²SCAN+rVV10 relaxation, 2 runs (9 atoms): 10 s (5×5×5 k-mesh, 2 steps) and 11 s (75 k-points, 5 steps) on 16 vCPUs (AMD EPYC).", "Our DFT code, r²SCAN+rVV10 single point with band energies (9 atoms, 75 k-points, bands at 60 k-points): 12 s on 16 vCPUs (AMD EPYC).", "Our DFT code, r²SCAN+rVV10 single point with band energies (9 atoms, 75 k-points, bands at 14 k-points): 13 s on 4 vCPUs (AMD EPYC).", "Our DFT code, r²SCAN+rVV10+SOC single point with band energies, 2 runs (9 atoms, 45 k-points): 13 s (bands at 8 k-points) and 16 s (with a search for the band edges over many further k-points) on 16 vCPUs (AMD EPYC).", "Together these used 23 vCPU-minutes."]}}